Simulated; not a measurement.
{"formula": "SrIn4S7", "space_group": "Pmmn", "property": "effective masses", "method": {"name": "r²SCAN+rVV10 without spin–orbit coupling or phonons, as the bare bands' conductivity masses, averaged over each edge's carriers at 300 K", "program": "The DFT code and BoltzTraP2 26.3.1", "known_error": "In our tests against HSE06 with spin–orbit coupling, r²SCAN's mean masses were 8% off for the electrons of 12 semiconductors and 13% off for the holes of nine, which were mostly too light."}, "notes": ["A carrier's mass is the harmonic mean over directions.", "The distance to the next band is the least at one k-point, among the states within 0.1 eV of the edge.", "Coordinates of k are in the reciprocal axes of the conventional cell.", "The remaining notes are on the crystal's structure and ground state.", "The gap in r²SCAN+rVV10 is typically 20 to 30% too narrow, by our tests."], "values": {"electron_mass_mₑ": 0.29, "electron_masses_by_direction_mₑ": {"along b": 0.22, "along c": 0.35, "along a": 0.35}, "electron_density_of_states_mass_mₑ": 0.28, "effective_density_of_conduction_states_at_300_K_per_cm3": 3.7e+18, "conduction_bottom_at": "Γ", "distance_to_the_next_conduction_band_eV": 0.04, "hole_mass_mₑ": 1.3, "hole_masses_by_direction_mₑ": {"along a": 0.61, "along c": 2.2, "along b": 3.9}, "hole_density_of_states_mass_mₑ": 2.4, "effective_density_of_valence_states_at_300_K_per_cm3": 9.3e+19, "valence_top_at": "near k = (0.44, 0.06, 0.02)", "distance_to_the_next_valence_band_eV": 0.0}, "structure": {"origin_choice": 2, "cell": {"a": 5.373, "b": 17.058, "c": 6.638}, "sites": [["Sr", "2a", 0.25, 0.25, 0.0813], ["In", "4e", 0.25, 0.5133, 0.8161], ["In", "4e", 0.25, 0.6349, 0.3502], ["S", "2b", 0.25, 0.75, 0.1309], ["S", "4e", 0.25, 0.0006, 0.199], ["S", "4e", 0.25, 0.1248, 0.7136], ["S", "4e", 0.25, 0.6514, 0.7171]], "relaxed_in": "r²SCAN+rVV10", "starting_structure": "a calculated one from the Alexandria database"}, "ground_state": {"method": "r²SCAN+rVV10", "program": "dft", "energy_above_hull_meV_per_atom": 84, "magnetic_order": "none"}, "notes_on_the_results": {"notes": ["The remaining notes are on the crystal's structure and ground state.", "The crystal's relaxation began in space group Pmn2_1 with 24 atoms in the primitive cell, and ended within 0.03 Å of the higher symmetry of space group Pmmn."]}, "run_times": {"this_property": ["r²SCAN+rVV10 single point with band energies, 6 runs (24 atoms, 18 k-points): from 20 s (bands at 27 k-points) to 2.5 min (bands at 320 k-points) on 16 vCPUs (AMD EPYC), summing to 7.4 min.", "r²SCAN+rVV10 single point with band energies (24 atoms, 18 k-points, bands at 1 k-point): 19 s on 4 vCPUs (AMD EPYC).", "BoltzTraP2, band interpolation and Boltzmann transport (24 atoms, 11 bands, 625 irreducible k-points): 10 s on 4 vCPUs (AMD EPYC).", "Together these used 2.0 vCPU-hours."]}}